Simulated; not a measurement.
{"formula": "Ag2GeS3", "space_group": "Cmc2_1", "property": "point defect", "of": {"defect": "S vacancy", "site": ["S", "8b", 0.1565, 0.1956, 0.3889]}, "method": {"name": "DD-RSH-CAM supercell at one k-point, with the atoms held where r²SCAN left them after a search in PBEsol, and corrected for its size", "program": "VASP 6.6.1, with our DFT code for the band gap and the permittivities, and pydefect 0.10.1 for the correction", "known_error": "Seven anion vacancies' levels were 0.2 eV from measured ones on average."}, "notes": ["The remaining notes are on the crystal's structure and ground state.", "r²SCAN puts Cu's and Ag's filled d levels too high, so such a compound's gap is typically 0.6 to 1.1 eV too narrow, and can close."], "caution": "Some of these results are doubtful; see the notes after them.", "values": {"host_band_gap_eV": 2.06, "stable_charges": [0], "further_charges_may_be_stable": true, "transition_levels": []}, "structure": {"cell": {"a": 11.814, "b": 7.04, "c": 6.451}, "sites": [["Ag", "8b", 0.1549, 0.1475, 0], ["Ge", "4a", 0, 0.3407, 0.4713], ["S", "4a", 0, 0.3592, 0.8348], ["S", "8b", 0.1565, 0.1956, 0.3889]], "relaxed_in": "r²SCAN", "starting_structure": "a calculated one from the Materials Project"}, "ground_state": {"method": "r²SCAN", "program": "our DFT code", "energy_above_hull_meV_per_atom": 5, "magnetic_order": "none"}, "notes_on_the_results": {"notes": ["Charges from +2 to 0 were calculated, in a supercell of 48 atoms whose images lie 9.5 Å apart. There, at one mean-value k-point, away from Γ, VASP relaxed seven defect structures with PBEsol, and then, with r²SCAN, the best at each charge that the defect held. A relaxation stops, often at its first step in the second functional, once it is predicted to gain under 4 meV more in the first or 8 meV in the second, and that gain is counted. One that runs out of steps may have up to 50 meV left. The size correction (after Kumagai and Oba) uses a static permittivity of 9.7 to 11.6 by axis. Of two sites it is on the one that is lowest at a charge of +2, by 0.69 eV in PBEsol. Its other charges were started only there, and on another site its levels may differ.", "VASP then ran DD-RSH-CAM on one of the defect's structures and on the perfect cell, with the atoms held. Those are the states that were stable in r²SCAN or might become so, and the hybrid hasn't tested any other charge. The valence-band top is the perfect cell's highest level, moved by r²SCAN's step from its k-point to the true top, and the gap of 2.1 eV is DD-RSH-CAM's by our DFT code. DD-RSH-CAM's share of exact exchange falls from 100% at short range to 14% at long range, which is the inverse of the crystal's electronic permittivity, and is half way between at 0.4 Å.", "The defect is neutral at every Fermi level, with no level found in the gap. No positive state was found to be stable in the gap. No negative state was found to be stable in the gap.", "Counting from the valence-band top, the study from r²SCAN's energies, in HSE06's gap of 1.6 eV, has no level in the gap.", "At a charge of 0, its nearest Ge (at first 2.18 Å away) moves about 0.45 Å inwards, and its 3 nearest Ag (at first 2.52 to 2.59 Å away) move by 0.5 to 0.8 Å outwards.", "At a charge of 0, DD-RSH-CAM leaves a force of 0.8 eV/Å, net of any in the perfect cell, on an atom, so that state might gain up to some tenths of an eV by relaxing.", "No run was made at a negative charge, since the search stops where PBEsol shows no level of the defect's own for more electrons, so such a state isn't ruled out.", "The remaining notes are on the crystal's structure and ground state.", "The crystal lies 5 meV per atom above another structure of this formula, one from our own calculations in space group Cc."]}, "run_times": {"this_property": ["Our DFT code, r²SCAN DFPT permittivity and Born charges with their ground state (12 atoms, 96 k-points, further k-points of its own for the field's response): 66 s on 16 vCPUs (AMD EPYC).", "Our DFT code, RPA@r²SCAN dielectric matrix at one q-point with its ground state (12 atoms, 4 k-points, 1,119 empty bands, 150 eV screening cutoff): 29 s on 16 vCPUs (AMD EPYC).", "Our DFT code, DD-RSH-CAM single point (12 atoms, 64 k-points): 1.8 min on 16 vCPUs (AMD EPYC).", "Our DFT code, DD-RSH-CAM's screened stand-in single point with band energies (12 atoms, 64 k-points, bands at 1 k-point): 98 s on 16 vCPUs (AMD EPYC).", "Our DFT code, r²SCAN single point (12 atoms, 36 k-points): 9 s on 4 vCPUs (AMD EPYC).", "Our DFT code, HSE06 single point with band energies (12 atoms, 64 k-points, bands at 1 k-point): 72 s on 16 vCPUs (AMD EPYC).", "Our DFT code, r²SCAN single point with band energies (12 atoms, 105 k-points, bands at 4 k-points): 18 s on 4 vCPUs (AMD EPYC).", "Our DFT code, r²SCAN DFPT Γ-point phonons, permittivity and Born charges with their ground state (12 atoms, 96 k-points, further k-points of its own for the field's response): 1.7 min on 16 vCPUs (AMD EPYC).", "pydefect, finite-size charge corrections, 4 runs: 2 s each on 4 vCPUs (Intel Xeon), summing to 8 s.", "Its runs, timed or not, include those on the perfect crystal, and the semilocal search for the defect's structures."]}}